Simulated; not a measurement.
{"formula": "ZrNi", "space_group": "Cmcm", "property": "relaxed structure and ground state", "method": {"name": "revPBE", "program": "dft", "in_general": "The crystal is relaxed with density functional theory in a plane-wave PAW code, using revPBE, a GGA functional, with spin. DFT starts from a learned potential's guess (PET-MAD or PET-OMat) where that lies near the starting structure, and from the starting structure too where the guess goes far. A few collinear magnetic orders are tried wherever a moment survives, and the relaxation keeps the starting symmetry unless such an order lowers it. All this is at 0 K, for perfectly ordered crystals, without zero-point energy, spin–orbit coupling, a Hubbard U or long-range dispersion forces."}, "values": {"volume_Å3_per_atom": 17.08, "density_g_per_cm3": 7.29, "formation_energy_eV_per_atom": -0.469, "band_gap_eV": 0.0, "magnetic_order": "none"}, "structure": {"cell": {"a": 3.317, "b": 10.053, "c": 4.098}, "sites": [["Zr", "4c", 0, 0.139, 0.25], ["Ni", "4c", 0, 0.4169, 0.25]], "relaxed_in": "revPBE", "starting_structure": "a measured one from the Crystallography Open Database", "before_relaxation": {"space_group": "Cmcm", "cell": {"a": 3.268, "b": 9.937, "c": 4.101}, "sites": [["Zr", "4c", 0, 0.1391, 0.25], ["Ni", "4c", 0, 0.4183, 0.25]]}}, "measured": ["Measured at an unlisted temperature: a = 3.268 Å, b = 9.937 Å and c = 4.101 Å (Kirkpatrick et al., Acta Crystallographica 15, 252, 1962; COD 2310219). The relaxed volume is 2.6% larger. In the measured cell, the relaxed fractional coordinates put every atom within 0.02 Å of its measured place."], "notes_on_the_results": {"notes": ["Relaxed ZrNi: space group Cmcm, 4 atoms in the primitive cell, 17.08 Å³ per atom, 7.29 g/cm³", "Neighbours: Zr has 7 Ni (4 at 2.70, 2 at 2.78 and 1 at 2.79 Å) and 8 Zr (2 at 3.32, 4 at 3.45 and 2 at 3.46 Å). Ni has 2 Ni at 2.64 Å and 7 Zr (4 at 2.70, 2 at 2.78 and 1 at 2.79 Å).", "Formation energy: −0.469 eV per atom, from hcp Zr (space group P6_3/mmc) and ferromagnetic fcc Ni (space group Fm-3m).", "Magnetism: no moments. No lower state came from starting with parallel or opposed spins.", "Band gap (revPBE): none, so it is a metal. The density of states at the Fermi level, averaged over about 0.1 eV, is 0.63 per eV per atom."]}, "run_times": {"this_calculation": ["revPBE single point, 10 runs: from 5 s (4 atoms, 480 k-points, light settings) to 53 s (8 atoms, 240 k-points, spin-polarised, light settings) on 4 vCPUs, summing to 2.5 min.", "revPBE relaxation (4 atoms, 576 k-points, 7 steps): 44 s on 4 vCPUs (Intel Xeon).", "revPBE relaxation (4 atoms, 3,072 k-points, 6 steps): 19 s on 16 vCPUs (AMD EPYC).", "revPBE single point with band energies (4 atoms, 648 k-points, bands at 490 k-points): 7 s on 4 vCPUs (AMD EPYC).", "Together these used 18 vCPU-minutes."]}}